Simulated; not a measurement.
{"formula": "GdMoO4Br", "space_group": "P-1", "property": "magnetic ground state among collinear orders", "method": {"name": "r²SCAN", "program": "dft", "known_error": "On compounds whose moments are Gd's in our tests, it told rightly whether a magnet has a net moment or is an antiferromagnet in 74 of 88, and gave a net moment to 14 of the 68 antiferromagnets. Its competing phases and elements may have used one too. Put on one zero, their energies agreed within 0.13 meV per atom in nine of ten, but about one magnetic run in fifty ended in another state."}, "notes": ["The moments are spins alone, and a site's is that within a sphere whose radius is about 0.4 of its atom's shortest bond.", "A label such as Gd1 counts that element's sites, in the structure's order.", "The gap in r²SCAN is typically 20 to 30% too narrow, by our tests."], "caution": "Some of these results are doubtful; see the notes after them.", "structure": {"cell": {"a": 6.911, "b": 7.283, "c": 11.048, "alpha": 105.4, "beta": 107.39, "gamma": 92.94}, "sites": [["Gd", "2i", 0.1099, 0.3487, 0.2323], ["Gd", "2i", 0.1474, 0.1226, 0.7316], ["Mo", "2i", 0.2314, 0.814, 0.1336], ["Mo", "2i", 0.2742, 0.5929, 0.6289], ["O", "2i", 0.1047, 0.0173, 0.1795], ["O", "2i", 0.1236, 0.6516, 0.2006], ["O", "2i", 0.1586, 0.7932, 0.7003], ["O", "2i", 0.1688, 0.7291, 0.9612], ["O", "2i", 0.1729, 0.5091, 0.4547], ["O", "2i", 0.2125, 0.4184, 0.7009], ["O", "2i", 0.4609, 0.3527, 0.3276], ["O", "2i", 0.5031, 0.1323, 0.7937], ["Br", "2i", 0.2422, 0.014, 0.482], ["Br", "2i", 0.31, 0.2869, 0.0207]], "relaxed_in": "r²SCAN", "starting_structure": "a calculated one from the Materials Project"}, "values": {"magnetic_order": "ferrimagnetic", "kind_of_order_is_decided_in_this_method": false, "net_moment_μB_per_formula_unit": 0.0, "site_moments_μB": {"Gd1": 6.87, "Gd2": -6.87}, "list_of_orders": [{"order": "the ground state's order (spins opposed in all of the Gd1–Gd2 pairs at 3.95 Å, all at 4.30 Å, all at 5.43 Å and all at 6.10 Å)", "energy_meV_per_magnetic_atom": -0.3}, {"order": "spins opposed in all of the Gd1–Gd2 pairs at 3.95 Å, none at 4.30 Å, all at 5.43 Å and all at 6.10 Å", "energy_meV_per_magnetic_atom": -0.3}, {"order": "spins opposed in all of the Gd1–Gd2 pairs at 3.95 Å, none at 4.30 Å, all at 5.43 Å and half at 6.10 Å", "energy_meV_per_magnetic_atom": -0.3}, {"order": "spins opposed in all of the Gd1–Gd2 pairs at 3.95 Å, all at 4.30 Å, none at 5.43 Å and all at 6.10 Å", "energy_meV_per_magnetic_atom": -0.3}, {"order": "parallel spins", "energy_meV_per_magnetic_atom": 0}]}, "ground_state": {"method": "r²SCAN", "program": "dft", "energy_above_hull_meV_per_atom": 0}, "notes_on_the_results": {"notes": ["By their coarse meshes of k-points, the list's energies can be several meV off.", "The lowest orders that were compared lie within 1 meV per magnetic atom of each other, so in this method the crystal would order only below about 10 K, if at all, unless other pairs of spins couple more strongly.", "Learned potentials relaxed some other structures of this formula and put them higher, and DFT didn't calculate them, so one may still be lower.", "The magnetic order is undecided, since the lowest states are too close to rank with confidence. One of them has a net moment of 3.5 μB per formula unit, and the values are for another. Its opposed Gd moments are equal, as in an antiferromagnet, and it counts as ferrimagnetic only because no symmetry relates their sites. Spins are opposed in all of the Gd1–Gd2 pairs at 3.95 Å and in all at 4.30 Å.", "This is the lowest state found from 35 collinear starts. The list's distances and energies, per Gd, are from rougher runs with fewer k-points, on the structure relaxed from parallel spins. With the full k-points, and relaxed only where that promised a gain, this state lies 0.3 meV per Gd below parallel spins. Relaxing this order promised next to no gain, so its structure is the one to which the parallel start relaxed. In the rougher runs, an opposed order at −0.1 meV per Gd has a gap in r²SCAN that is 0.06 eV wider than parallel spins'. The list leaves out further states, from −0.3 up."]}}